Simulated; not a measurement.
{"molecule": "Mo(C4H6)(CO)3", "what": "The cross section and rate for the ionisation of (butadiene)tricarbonylmolybdenum by electrons, with its polarisability, in the gas", "formula": "C7H6MoO3", "ligands": {"C4H6": "butadiene", "CO": "carbonyl"}, "about": "Each species is calculated as one molecule in vacuum, in its lowest form found. Molecules are chosen to fill series, and some have never been made.", "series": ["The ions of M(C4H6)(CO)3, in the gas", "The ions of Mo(CO)3L (L neutral), in the gas", "The ions of Mo(C4H6)(CO)ₙ, in the gas"], "method": {"structure": "The lowest form found of the neutral, a singlet, from starts that the learned potential OrbMol-v2 proposed. It was relaxed in ωB97X-D3(BJ), in PySCF.", "cross_section": "The binary-encounter-Bethe (BEB) model of Kim and Rudd (Phys. Rev. A 50, 3954), a formula with no fitted constant, on the binding and kinetic energies of Hartree–Fock orbitals from PySCF 2.15.1. Those are in def2-TZVP. The level with the largest share (99%) of the orbital that ωB97X-D3(BJ)'s ion lacks is moved to ωB97M-V's vertical ionisation energy, as is any that lies above that, and the others keep Hartree–Fock's energies, which are often too deep. The rates depend strongly on those levels, so they're rougher than the peak. It's the total over all the ions that a collision gives, but leaves out excitation followed by autoionisation. Orbitals of like energies are listed together. Atoms beyond Ne have that basis uncontracted, and SBKJC core potentials, after Huo and Kim (Chem. Phys. Lett. 319, 576). Ionisation from those cores is left out.", "on_G₀W₀'s_levels": "The same sum, on ωB97X-D3(BJ)'s orbitals in that basis, with their binding energies from PySCF's G₀W₀ (density-fitted, by analytic continuation), and with no level moved. Each estimates a band of the photoelectron spectrum, without spin–orbit coupling, though beyond about 20 eV a real band often breaks up into satellites. Levels that DFT puts deeper than 40 eV only keep DFT's energies, and are marked so. A level's make-up is Löwdin's, in the free atoms' orbitals.", "dipole_and_polarisability": "ωB97M-V without its VV10 term, in PySCF, with all electrons in x2c-TZVPPall and diffuse functions. The polarisability is the electronic part alone, from the dipole in small static fields."}, "checks_against_measurements": ["On 1 measured peak cross section of a transition metal's compound, BEB on Hartree–Fock's levels is off by 0.30 Å² (2.0%), but that is too few to judge. BEB on G₀W₀'s levels is off by 9.7%.", "The rates, and the cross sections away from the peak, aren't checked.", "On 23 measured first photoelectron bands of transition metals' compounds (mostly closed shells), G₀W₀ is off by a mean of 0.25 eV (2.6%) and at most 0.7 eV, which passes the limit of 5% that was set beforehand. Their deeper levels aren't checked.", "On 16 measured polarisabilities (of hydrides, halides, three metallocenes and OsO4), ωB97M-V is off by a mean of 0.31 Å³ (3.6%), which passes the limit of 6% that was set beforehand, as do its trends. It had no case like this one, so this counts as unchecked."], "vertical_ionisation_energy_eV": {"ωB97M-V": 7.54, "PBE0-D3(BJ)": 7.74, "r²SCAN-D4": 7.81, "B2GP-PLYP-D3(BJ)": 7.87}, "Hartree–Fock_orbitals_[binding_eV,kinetic_eV,electrons]": [[8.3, 43.4, 4, "moved to the ionisation energy"], [8.6, 42.7, 2], [10.9, 31.7, 2], [13.0, 31.5, 2], [14.7, 32.9, 4], [16.0, 41.2, 2], [16.2, 49.9, 6], [16.8, 51.6, 2], [17.2, 49.3, 8], [17.3, 36.3, 2], [17.8, 46.0, 2], [19.2, 26.5, 2], [20.5, 34.1, 2], [20.9, 67.7, 2], [21.7, 67.7, 4], [24.2, 36.0, 2], [27.6, 40.2, 2], [30.7, 39.8, 2], [39.6, 76.6, 2], [40.7, 77.4, 4], [50.0, 49.1, 6], [81.1, 32.6, 2], [307.7, 436.0, 14], [561.4, 794.4, 6]], "BEB_cross_section_Å²": {"8 eV": 0.188, "10 eV": 1.27, "12 eV": 2.49, "15 eV": 4.3, "20 eV": 8.14, "30 eV": 14.9, "50 eV": 20.9, "70 eV": 22.5, "100 eV": 22.3, "200 eV": 18.3, "500 eV": 11.0, "1000 eV": 6.75}, "its_peak": {"eV": 80, "Å²": 22.7}, "BEB_rate_coefficient_for_Maxwellian_electrons_m³_per_s": {"kT = 2 eV": {"value": 1.4e-15, "with_the_methods'_highest_and_lowest_ionisation_energies": [1.1e-15, 1.4e-15]}, "kT = 3 eV": {"value": 7.3e-15, "with_the_methods'_highest_and_lowest_ionisation_energies": [6.5e-15, 7.3e-15]}, "kT = 5 eV": {"value": 3.5e-14, "with_the_methods'_highest_and_lowest_ionisation_energies": [3.3e-14, 3.5e-14]}, "kT = 10 eV": {"value": 1.6e-13, "with_the_methods'_highest_and_lowest_ionisation_energies": [1.5e-13, 1.6e-13]}}, "on_G₀W₀'s_levels": {"G₀W₀_levels_[binding_eV,kinetic_eV,electrons,make-up]": [[7.6, 47.6, 4, "64% Mo 4d"], [8.2, 41.7, 2, "53% Mo 4d, 34% C 2p"], [10.3, 33.5, 2, "81% C 2p"], [12.0, 34.4, 2, "79% C 2p"], [13.4, 34.7, 4, "60% C 2p, 32% H 1s"], [14.0, 52.8, 2, "30% O 2p, 26% C 2p"], [14.2, 45.6, 2, "36% C 2p, 22% O 2p"], [14.5, 49.5, 4, "54% O 2p, 36% C 2p"], [15.1, 47.7, 2, "37% C 2p, 32% O 2p"], [15.1, 49.6, 4, "48% O 2p, 34% C 2p"], [15.4, 49.3, 6, "54% O 2p, 36% C 2p"], [15.6, 38.1, 2, "57% C 2p"], [17.3, 27.1, 2, "64% C 2p, 23% H 1s"], [17.7, 66.9, 2, "47% O 2p, 21% C 2s"], [18.3, 41.0, 2, "32% C 2p, 27% H 1s"], [18.5, 63.8, 4, "43% O 2p, 23% C 2s"], [21.1, 36.7, 2, "37% C 2s, 34% C 2p"], [23.6, 41.1, 2, "56% C 2s, 21% C 2p"], [26.0, 40.5, 2, "66% C 2s"], [33.2, 77.8, 2, "58% O 2s"], [34.2, 78.6, 4, "57% O 2s"], [44.6, 49.3, 6, "96% Mo 4p", "DFT's"], [71.6, 32.9, 2, "93% Mo 4s", "DFT's"], [281.4, 435.4, 14, "99% C 1s", "DFT's"], [524.7, 793.7, 6, "100% O 1s", "DFT's"]], "BEB_cross_section_Å²": {"8 eV": 0.15, "10 eV": 1.26, "12 eV": 2.55, "15 eV": 4.76, "20 eV": 10.0, "30 eV": 17.8, "50 eV": 24.3, "70 eV": 25.9, "100 eV": 25.5, "200 eV": 20.7, "500 eV": 12.4, "1000 eV": 7.56}, "its_peak": {"eV": 78, "Å²": 26.0}, "BEB_rate_coefficient_for_Maxwellian_electrons_m³_per_s": {"kT = 2 eV": 1.4e-15, "kT = 3 eV": 8e-15, "kT = 5 eV": 4.1e-14, "kT = 10 eV": 1.9e-13}, "agreement": "Its first level, at 7.59 eV, is 1% above ωB97M-V's vertical ionisation energy. Its peak is 15% above that on Hartree–Fock's levels, and its rate at kT = 3 eV is 10% above theirs."}, "in_ωB97M-V": {"dipole_moment_D": 3.79, "mean_polarisability_Å³": 20.9}, "atoms_in_ωB97X-D3(BJ)_Å": "Mo 0.000 0.000 0.000; C -0.476 0.221 2.211; C 0.712 -0.517 2.098; C 1.847 -0.092 1.325; C 1.892 1.107 0.599; H -0.462 1.321 2.196; H -1.326 -0.218 2.737; H 0.723 -1.553 2.447; H 2.625 -0.841 1.153; H 2.753 1.309 -0.041; H 1.362 2.004 0.954; C 0.308 0.535 -1.928; O 0.500 0.824 -3.019; C 0.305 -1.818 -0.552; O 0.500 -2.914 -0.867; C -1.962 -0.316 -0.382; O -3.071 -0.512 -0.590", "run_times": ["ωB97X-D3(BJ) relaxations of a neutral species, with its vibrations, and its single points in four functionals and with spin–orbit coupling, and its ions at that structure, its Hartree–Fock orbitals and its dipole in small fields, in PySCF (17 atoms): 1,592 s on 16 vCPUs (AMD EPYC).", "ωB97X-D3(BJ) single points of a neutral and its cation, with the neutral's Hartree–Fock orbitals and G0W0 levels, in PySCF (17 atoms): 268 s on 16 vCPUs (AMD EPYC)."]}